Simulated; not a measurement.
{"formula": "Ca2SnO4", "space_group": "Pbam", "property": "surface energy and band edges", "of": {"face": "(0 1 0)", "termination": "O, with Ca at 0.11 Å beneath it as cut"}, "method": {"name": "r²SCAN on a slab, with HSE06 for the band edges that are marked so", "program": "dft", "known_error": "In our tests on ten faces, ionisation energies were on average 0.4 eV off in HSE06 and 0.8 in r²SCAN, and up to 1.1 and 1.7 too low (MgO), and seven faces' affinities 0.3 and 0.4 eV off on average, and up to 0.9 and 1.2; the surface energy is untested."}, "notes": ["The band edges are the crystal's own, and leave out the face's states in the gap.", "The cut breaks 32.0 Ca–O (2.36 to 2.77 Å) bonds per nm², for the two new faces together.", "The slab is bare and stoichiometric. A learned potential (PET-OMat) chose its cut and starting positions, from which r²SCAN relaxed it, with its middle held. A reconstruction may have been missed.", "The values leave out spin–orbit coupling.", "The remaining notes are on the crystal's structure and ground state.", "The gap in r²SCAN is typically 20 to 30% too narrow, by our tests."], "structure": {"cell": {"a": 5.745, "b": 9.714, "c": 3.266}, "sites": [["Ca", "4g", 0.0703, 0.3183, 0], ["Sn", "2b", 0, 0, 0.5], ["O", "4g", 0.2274, 0.0484, 0], ["O", "4h", 0.1356, 0.8072, 0.5]], "relaxed_in": "r²SCAN", "starting_structure": "a measured one from the Crystallography Open Database", "slab": {"atoms": 42, "thickness_A": 29.1, "surface_cell": {"a": 3.27, "b": 5.74, "gamma": 90.0}}}, "values": {"surface_energy_J_per_m2": 1.44, "ionisation_energy_eV": 5.28, "electron_affinity_eV": 1.76, "ionisation_energy_hse06_eV": 5.95, "electron_affinity_hse06_eV": 1.45, "gap_at_face_eV": 3.39, "empty_surface_states_below_conduction_bottom_eV": 0.13, "tensile_surface_stress_averaged_over_directions_N_per_m": -0.6, "outer_atoms_move_out_from_slab_middle_A": {"O": -0.09}}, "ground_state": {"method": "r²SCAN", "program": "dft", "energy_above_hull_meV_per_atom": 0, "magnetic_order": "none"}, "run_times": {"this_property": ["The learned potential PET-OMat, first guess at the structure, which DFT may not use (14 atoms): 11 s on 4 vCPUs (AMD EPYC).", "The learned potential PET-OMat, screening and relaxations of candidate slabs, 3 runs (at most 128 atoms): from 51 s (1 face) to 7.0 min (13 faces) on 16 vCPUs (AMD EPYC), summing to 9.2 min.", "r²SCAN relaxation in a fixed cell, 6 runs (cell with vacuum): from 48 s (42 atoms, 10 k-points, 5 steps) to 2.9 min (70 atoms, 10 k-points, 4 steps) on 16 vCPUs, summing to 9.2 min.", "r²SCAN single point, 6 runs (cell with vacuum): from 13 s (42 atoms, 14 k-points) to 75 s (70 atoms, 14 k-points) on 16 vCPUs, summing to 3.6 min.", "r²SCAN single point, 6 runs: from 4 s (14 atoms, 84 k-points) to 26 s (28 atoms, 28 k-points, cell with vacuum) on 4 vCPUs (AMD EPYC), summing to 78 s.", "r²SCAN single point with band energies, 3 runs (cell with vacuum): from 1.7 min (42 atoms, 28 k-points, bands at 37 k-points) to 4.9 min (84 atoms, 8 k-points, bands at 17 k-points) on 16 vCPUs, summing to 9.4 min.", "r²SCAN single point with band energies, 2 runs (14 atoms, bands at 1 k-point): 3 s (30 k-points) and 3 s (48 k-points) on 4 vCPUs (AMD EPYC).", "HSE06 single point with band energies (14 atoms, 30 k-points, bands at 2 k-points): 22 s on 16 vCPUs (AMD EPYC).", "HSE06 single point, 3 runs (cell with vacuum): from 2.5 min (28 atoms, 12 k-points) to 33 min (56 atoms, 4 k-points) on 16 vCPUs (Intel Xeon), summing to 62 min.", "Together these used 25 vCPU-hours.", "These runs were for 3 cuts of its faces together."]}}